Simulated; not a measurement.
{"formula": "SrCaYRuO6", "space_group": "Pc", "property": "band gap and magnetic moments under pressure", "method": {"name": "r²SCAN, from cells of slightly less and more volume with the shape and atoms relaxed, at 0 K", "program": "dft", "known_error": "In our tests of r²SCAN on nine mostly stiff crystals without moments, the gap's dE/d ln V was on average 1.0 eV from the measured one and its dE/dP 7 meV per GPa, though a soft crystal's error per GPa can be many times that, and those tests say nothing of a magnet's slopes."}, "notes": ["The remaining notes are on the crystal's structure and ground state.", "r²SCAN can choose the wrong magnetic order, or give one to a crystal that really has none."], "caution": "Some of these results are doubtful; see the notes after them.", "structure": {"cell": {"a": 5.656, "b": 5.798, "c": 9.804, "beta": 124.66}, "sites": [["Sr", "2a", 0, 0.21, 0], ["Ca", "2a", 0.4732, 0.3051, 0.5002], ["Y", "2a", 0.7402, 0.2457, 0.2508], ["Ru", "2a", 0.2392, 0.251, 0.7491], ["O", "2a", 0.014, 0.4519, 0.7938], ["O", "2a", 0.1139, 0.031, 0.3035], ["O", "2a", 0.3864, 0.4794, 0.1994], ["O", "2a", 0.4707, 0.0652, 0.6989], ["O", "2a", 0.5531, 0.2866, 0.9822], ["O", "2a", 0.9033, 0.2246, 0.5179]], "relaxed_in": "r²SCAN", "starting_structure": "a calculated one from the Materials Project"}, "values": {"gap_slope_with_pressure_meV_per_GPa": -2.9, "gap_slope_with_log_volume_eV": 0.44, "least_direct_gap_slope_with_log_volume_eV": 0.35, "log_moment_slope_with_log_volume": 0.1, "hydrostatic_bulk_modulus_GPa": 151}, "ground_state": {"method": "r²SCAN", "program": "dft", "energy_above_hull_meV_per_atom": 17, "band_gap_eV": 1.51, "magnetic_order": "antiferromagnetic"}, "notes_on_the_results": {"notes": ["With 2% less and more volume (steps of 0.02 in ln V), and the shape and atoms relaxed, in the same magnetic order, the pressure changes by +3.14 and −2.88 GPa, which is a bulk modulus of 151 GPa. Each 1% of volume changes a by 0.34%, b by 0.31% and c by 0.34%, and the angles too.", "The r²SCAN gap changes by −9 meV when squeezed and by +8 meV when stretched, so dE/d ln V is 0.44 eV and dE/dP is −2.9 meV per GPa.", "The least direct gap changes by −7 meV when squeezed and by +7 meV when stretched, so its dE/d ln V is 0.35 eV and its dE/dP is −2.3 meV per GPa.", "The integral of the spin density's size, which is 0.30 μB per atom, changes by −0.21% when squeezed and by +0.20% when stretched, so d ln m/d ln V is 0.10.", "A slope of under 1 eV in the volume is within the method's error, so even its sign is unsure.", "The remaining notes are on the crystal's structure and ground state.", "In rougher runs, whose k-points may differ, another magnetic order has nearly the lowest one's energy, and a gap in r²SCAN that is about 0.3 eV narrower.", "Without a U, the gap in r²SCAN of a compound with moments on an open d shell can be several times too narrow.", "The ground state leaves out spin–orbit coupling, which is strong on Ru, and can change or remove the moments, and with them the order and any gap."]}, "run_times": {"this_property": ["r²SCAN relaxation in a fixed cell, 7 runs (40 atoms, 75 k-points, spin-polarised): from 1.7 min (3 steps) to 2.4 min (5 steps) on 16 vCPUs (AMD EPYC), summing to 14 min.", "r²SCAN single point with band energies, 3 runs (40 atoms, 75 k-points, spin-polarised): from 87 s (bands at 40 k-points) to 2.1 min (bands at 45 k-points) on 16 vCPUs (AMD EPYC), summing to 5.2 min.", "Together these used 5.2 vCPU-hours."]}}